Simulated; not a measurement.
{"formula": "Cu3(PO4)2·H2O", "space_group": "C2/c", "property": "magnetic ground state among collinear orders", "method": {"name": "r²SCAN+U (U = 3 eV on Cu)", "program": "dft", "known_error": "It can choose the wrong order, or give one to a crystal that really has none, and on three antiferromagnets of divalent Cu in our tests, r²SCAN with a U made the strongest coupling 1.3 to 1.9 times the measured one. Its competing phases and elements may have used any of our builds. Put on one zero, their energies agreed within 0.13 meV per atom in nine of ten, but about one magnetic run in fifty ended in another state."}, "notes": ["The moments are spins alone, and a site's is that within a sphere whose radius is about 0.4 of its atom's shortest bond.", "A label such as Cu1 counts that element's sites, in the structure's order.", "In our tests on ten oxides and oxychlorides of divalent Cu, the gap in r²SCAN with a U missed measured ones by 0.4 eV on average, and was from 1.0 too narrow to 0.4 too wide."], "caution": "Some of these results are doubtful; see the notes after them.", "structure": {"cell": {"a": 17.84, "b": 6.198, "c": 12.113, "beta": 103.81}, "sites": [["Cu", "8f", 0.0885, 0.1864, 0.3586], ["Cu", "8f", 0.1133, 0.4136, 0.6775], ["Cu", "8f", 0.2663, 0.4046, 0.1005], ["H", "8f", 0.0309, -0.0087, 0.1369], ["H", "8f", 0.0481, 0.2307, 0.0965], ["P", "8f", 0.0674, 0.322, 0.9032], ["P", "8f", 0.2486, 0.106, 0.6451], ["O", "8f", 0.0187, 0.2624, 0.6235], ["O", "8f", 0.0229, 0.1488, 0.1489], ["O", "8f", 0.0815, 0.4917, 0.3236], ["O", "8f", 0.0964, 0.3827, 0.0273], ["O", "8f", 0.1102, 0.1211, 0.8718], ["O", "8f", 0.1648, 0.1649, 0.626], ["O", "8f", 0.2028, 0.2063, 0.3894], ["O", "8f", 0.2139, 0.4426, 0.2276], ["O", "8f", 0.2425, 0.4048, 0.9257]], "relaxed_in": "r²SCAN+U (U = 3 eV on Cu)", "starting_structure": "a measured one from the Crystallography Open Database"}, "values": {"magnetic_order": "antiferromagnetic", "kind_of_order_is_decided_in_this_method": true, "net_moment_μB_per_formula_unit": 0.0, "site_moments_μB": {"Cu1": [0.74, -0.74], "Cu2": [0.76, -0.76], "Cu3": [0.76, -0.76], "O1": [0.04, -0.04], "O5": [0.05, -0.05, 0.02, -0.02], "O6": [0.03, -0.03], "O7": [0.09, -0.09, 0.0]}, "list_of_orders": [{"order": "the ground state's order (spins opposed in all of the Cu3–Cu3 pairs at 3.04 Å, half of the Cu1–Cu3 pairs at 3.07 Å and all of the Cu1–Cu1 pairs at 3.59 Å)", "energy_meV_per_magnetic_atom": -7.3}, {"order": "spins opposed in all of the Cu3–Cu3 pairs at 3.04 Å, all of the Cu1–Cu3 pairs at 3.07 Å and all of the Cu1–Cu1 pairs at 3.59 Å", "energy_meV_per_magnetic_atom": -6.6}, {"order": "spins opposed in none of the Cu3–Cu3 pairs at 3.04 Å, all of the Cu1–Cu3 pairs at 3.07 Å and all of the Cu1–Cu1 pairs at 3.59 Å", "energy_meV_per_magnetic_atom": -6.4}, {"order": "parallel spins", "energy_meV_per_magnetic_atom": 0}]}, "ground_state": {"method": "r²SCAN+U", "program": "dft", "energy_above_hull_meV_per_atom": 0}, "notes_on_the_results": {"notes": ["By their coarse meshes of k-points, the list's energies can be several meV off.", "Spins are opposed in all of the Cu3–Cu3 pairs at 3.04 Å and in half of the Cu1–Cu3 pairs at 3.07 Å.", "This is the lowest state found from 70 collinear starts. The list's distances and energies, per Cu, are from rougher runs with fewer k-points, on the structure relaxed from parallel spins. With the full k-points, and relaxed only where that promised a gain, this state lies 7.3 meV per Cu below parallel spins. Relaxing this order promised next to no gain, so its structure is the one to which the parallel start relaxed. In rougher runs, whose k-points may differ, another magnetic order lies only 2.9 meV per Cu above the one that is given, and has a gap in r²SCAN+U that is about 0.3 eV narrower. The list leaves out further states, from −6.1 up.", "The electrons with a U may settle in several states, and this is the lowest that a search found in this cell."]}}